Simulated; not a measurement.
{"material": "ZrO2 with Sr on 6.25% of the cation sites and Nb on 12.5% of the cation sites, stress-free", "series": ["Fluorite oxides with 2 Sr on cation sites and 4 Nb on cation sites, in a cell of 32 formula units, stress-free: the host changes", "ZrO2 with 2 X on cation sites and 4 Nb on cation sites, in a cell of 32 formula units, stress-free: the element X changes", "ZrO2 with n Sr on cation sites and 2n Nb on cation sites, in a cell of 32 formula units, stress-free: the number n changes"], "method": "Plane-wave PAW DFT in our DFT code, with static nuclei, in a neutral periodic cell of 32 formula units, Zr26Nb4Sr2O64. Structures were searched with the learned potential PET-MAD, which also proposed the steps, and relaxed on r²SCAN+rVV10's forces at the k-point (¼, ¼, ¼). Values in r²SCAN, PBEsol and LDA are each relaxed again in that functional, on its own lattice, and HSE06's are single points on the r²SCAN+rVV10 structures. Energies, gaps and charges are taken on four k-points that include Γ, after a search for lower electronic states, which also tries spin in the main method, and in the others if the gap is narrow. A gap is between the last filled and the first empty level there, a defect's included. The smooth cutoff is centred at 570 eV, or 510 eV in HSE06. The cell's edges are free and its angles held, but for the monoclinic phase's own. The polar phase's long axis is a, its polar and spacer layers alternate along b, and its polar axis is c. Space groups are those of the pure oxides. Each phase was tested for a plateau by relaxing its atoms further, towards 0.001 eV/Å, and then its cell if they moved, and any fall of over 0.5 meV per formula unit was kept. The cations are in one fixed quasi-random arrangement. Coordinations are Hoppe's effective ones, with their weighted bond lengths. The search for the tetragonal phase leans against forms in which Hf and Zr lose their eighth bond, and of two searches for a sevenfold phase, one that keeps it whole is preferred to one that half collapses. Two cells' levels are lined up by the mean electrostatic potential at their O atoms. There is no vibrational, surface or interface energy.", "known_errors": ["The checks against measurements give mean differences, for r²SCAN+rVV10 unless another method is named. Our marks were set beforehand. A value's is in brackets, and changes between compositions or stresses have to be within 50% of their size, with 80% going the right way.", "The polar phase's lattice constants, against measured ones of HfO2 with Ce, Y or Zr and of ZrO2: 0.6% off on 16 values (mark 1%). This met our marks.", "The HSE06 gap, against a film of Hf0.5Zr0.5O2: 6% too high on 1 value (mark 10%). This met our marks.", "The tetragonal phase's energy over the monoclinic's at 0 K, against the heats of that change in hot HfO2 and ZrO2: 28% too high on 2 values (mark 30%); the change is 98% off. This missed our marks.", "Whether the dopants with which one lab found a high remanent polarisation (Y, La, Sr, Ba, Nd, Sm and Er) favour polar over monoclinic HfO2, at 6.25%, more than those with a low one (Al, Ga, In, Mg, Co and Ni): 42 of 42 pairs go the right way. This met our marks. The order within either group wasn't tested.", "Which way HfO2's phases move with more Y, Sr, Ba, Mg or Ce, against experiment: 5 of 6 go the right way. This met our marks. The wrong one is Mg's.", "Other dopants weren't checked, nor the effects of vacancies or strain.", "VASP's r²SCAN+rVV10 differs by 6% on 23 energies (of 36 meV per formula unit on average).", "In undoped crystals, on 33 energies (of 47 meV per formula unit on average), the differences from the RPA are 6% for r²SCAN+rVV10, 33% for r²SCAN, 13% for PBEsol, 35% for LDA and 50% for HSE06.", "A doped cell's stress-free phases are searched twice, the second time harder. So a lower form may remain.", "Another quasi-random arrangement of the dopants changed 84 energies between phases by 24% on average, and 28 meV per formula unit at most."], "doubts": ["Some of these results are doubtful; see the notes after them."], "energy_over_the_polar_phase_meV_per_formula_unit": {"monoclinic (P2₁/c)": {"r²SCAN+rVV10": -43.6, "r²SCAN": -55.9, "PBEsol": -59.8, "LDA": -48.4, "HSE06": -66.8, "methods_agree_on_the_sign": "yes"}, "antipolar orthorhombic (Pbca)": {"r²SCAN+rVV10": -11.2, "r²SCAN": -4.9, "PBEsol": -8.2, "LDA": -11.2, "HSE06": -0.4, "methods_agree_on_the_sign": "too close to tell"}, "tetragonal (P4₂/nmc)": {"r²SCAN+rVV10": 4.5, "r²SCAN": -0.4, "PBEsol": 5.9, "LDA": -0.6, "HSE06": -2.6, "methods_agree_on_the_sign": "no"}}, "lowest_of_these": {"r²SCAN+rVV10": "monoclinic", "r²SCAN": "monoclinic", "PBEsol": "monoclinic", "LDA": "monoclinic", "HSE06": "monoclinic"}, "r²SCAN+rVV10_over_the_polar_phase_in_two_other_quasi_random_arrangements_searched_once_meV_per_formula_unit": [{"monoclinic": -28.0, "antipolar": -11.7, "tetragonal": 1.1}, {"monoclinic": -13.8, "antipolar": -12.1, "tetragonal": -10.3}], "changes": {"from": "ZrO2, stress-free", "the monoclinic (P2₁/c) phase's energy over the polar phase's, in meV per formula unit": {"r²SCAN+rVV10": -9.4, "r²SCAN": -5.5, "PBEsol": -7.1, "LDA": -8.9, "HSE06": -4.1, "methods_agree_on_the_sign": "yes"}, "the antipolar orthorhombic (Pbca) phase's energy over the polar phase's, in meV per formula unit": {"r²SCAN+rVV10": 2.6, "r²SCAN": 5.1, "PBEsol": 3.0, "LDA": 2.0, "HSE06": 7.0, "methods_agree_on_the_sign": "too close to tell"}, "the tetragonal (P4₂/nmc) phase's energy over the polar phase's, in meV per formula unit": {"r²SCAN+rVV10": -22.3, "r²SCAN": -30.8, "PBEsol": -20.1, "LDA": -10.7, "HSE06": -34.3, "methods_agree_on_the_sign": "yes"}, "the polar phase's gap, in eV": {"r²SCAN+rVV10": -0.91, "r²SCAN": -0.88, "PBEsol": -0.8, "LDA": -0.84, "HSE06": -0.95, "methods_agree_on_the_sign": "yes"}, "the polar phase's last filled and first empty levels, in eV": {"HSE06": [0.07, -0.88]}}, "phases": {"polar orthorhombic (Pca2₁)": {"search": "PET-MAD relaxed 51 starts, of which 51 kept this phase, and r²SCAN+rVV10 refined 2.", "r²SCAN+rVV10": {"a_b_c_A": [5.284, 5.071, 5.122], "volume_per_cation_site_A3": 34.31, "by_element": {"Nb": {"coordination": 6.2, "bond_A": 2.033, "bader_charge_e": 2.87}, "Zr": {"coordination": 6.5, "bond_A": 2.142, "bader_charge_e": 2.69}, "Sr": {"coordination": 6.9, "bond_A": 2.399, "bader_charge_e": 1.59}, "O": {"coordination": 3.2, "bond_A": 2.129, "bader_charge_e": -1.32}}, "mean_anion_shifts_from_fluorite_A": {"tetragonal_along_a": 0.353, "polar_along_c": 0.255, "antipolar_along_c": 0.245}, "rms_shift_from_the_pure_phase_A": 0.17}, "r²SCAN": {"a_b_c_A": [5.307, 5.084, 5.135]}, "PBEsol": {"a_b_c_A": [5.269, 5.061, 5.11]}, "LDA": {"a_b_c_A": [5.218, 5.026, 5.071]}, "gap_eV": {"r²SCAN+rVV10": 3.49, "r²SCAN": 3.52, "PBEsol": 3.07, "LDA": 3.06, "HSE06": 4.57}}, "monoclinic (P2₁/c)": {"search": "PET-MAD relaxed 51 starts, of which 51 kept this phase, and r²SCAN+rVV10 refined 2.", "r²SCAN+rVV10": {"a_b_c_A": [5.283, 5.142, 5.242], "angles_deg": [90.0, 90.0, 98.9], "volume_per_cation_site_A3": 35.18, "by_element": {"Nb": {"coordination": 6.2, "bond_A": 2.031, "bader_charge_e": 2.86}, "Zr": {"coordination": 6.7, "bond_A": 2.142, "bader_charge_e": 2.68}, "Sr": {"coordination": 6.8, "bond_A": 2.384, "bader_charge_e": 1.59}, "O": {"coordination": 3.3, "bond_A": 2.129, "bader_charge_e": -1.32}}}, "r²SCAN": {"a_b_c_A": [5.325, 5.169, 5.24], "angles_deg": [90.0, 90.0, 99.2]}, "PBEsol": {"a_b_c_A": [5.288, 5.143, 5.224], "angles_deg": [90.0, 90.0, 99.3]}, "LDA": {"a_b_c_A": [5.228, 5.098, 5.193], "angles_deg": [90.0, 90.0, 99.2]}, "gap_eV": {"r²SCAN+rVV10": 3.47, "r²SCAN": 3.47, "PBEsol": 3.05, "LDA": 3.05, "HSE06": 4.56}, "last_filled_and_first_empty_levels'_shifts_from_the_polar_phase_eV": {"HSE06": [-0.03, -0.04]}}, "antipolar orthorhombic (Pbca)": {"search": "PET-MAD relaxed 51 starts, of which 51 kept this phase, and r²SCAN+rVV10 refined 2.", "r²SCAN+rVV10": {"a_b_c_A": [5.273, 5.043, 5.099], "volume_per_cation_site_A3": 33.9, "by_element": {"Nb": {"coordination": 6.3, "bond_A": 2.041, "bader_charge_e": 2.87}, "Zr": {"coordination": 6.7, "bond_A": 2.148, "bader_charge_e": 2.69}, "Sr": {"coordination": 6.8, "bond_A": 2.396, "bader_charge_e": 1.59}, "O": {"coordination": 3.3, "bond_A": 2.132, "bader_charge_e": -1.32}}}, "r²SCAN": {"a_b_c_A": [5.282, 5.058, 5.116]}, "PBEsol": {"a_b_c_A": [5.26, 5.034, 5.088]}, "LDA": {"a_b_c_A": [5.222, 4.997, 5.043]}, "gap_eV": {"r²SCAN+rVV10": 2.98, "r²SCAN": 2.99, "PBEsol": 2.61, "LDA": 2.59, "HSE06": 4.04}, "last_filled_and_first_empty_levels'_shifts_from_the_polar_phase_eV": {"HSE06": [0.37, -0.16]}}, "tetragonal (P4₂/nmc)": {"search": "PET-MAD relaxed 51 starts, of which 50 kept this phase, and r²SCAN+rVV10 refined 4.", "r²SCAN+rVV10": {"a_b_c_A": [5.311, 5.097, 5.119], "volume_per_cation_site_A3": 34.64, "by_element": {"Nb": {"coordination": 5.2, "bond_A": 1.964, "bader_charge_e": 2.86}, "Zr": {"coordination": 6.2, "bond_A": 2.136, "bader_charge_e": 2.69}, "Sr": {"coordination": 7.8, "bond_A": 2.442, "bader_charge_e": 1.6}, "O": {"coordination": 3.0, "bond_A": 2.113, "bader_charge_e": -1.32}}, "rms_shift_from_the_pure_phase_A": 0.28, "share_of_Hf_and_Zr_with_eight_bonds_of_those_that_vacancies_allow": 0.38}, "r²SCAN": {"a_b_c_A": [5.346, 5.109, 5.133]}, "PBEsol": {"a_b_c_A": [5.294, 5.089, 5.111]}, "LDA": {"a_b_c_A": [5.129, 5.049, 5.064]}, "gap_eV": {"r²SCAN+rVV10": 3.68, "r²SCAN": 3.7, "PBEsol": 3.25, "LDA": 2.86, "HSE06": 4.77}, "last_filled_and_first_empty_levels'_shifts_from_the_polar_phase_eV": {"HSE06": [0.0, 0.19]}}, "non-polar orthorhombic (Pbcn)": {"search": "PET-MAD relaxed 51 starts, of which 50 kept this phase, and r²SCAN+rVV10 refined 6.", "not_found": "In r²SCAN+rVV10 it relaxed to a structure nearer to the tetragonal phase. It ended 0.28 Å rms from the pure tetragonal phase, with 1 atom over 0.7 Å from its sites, and 21% of the way to the polar phase. That end lies at +4.5 meV per formula unit from the polar phase."}}, "r²SCAN+rVV10_structure_of_the_polar_phase": {"cell_A": [[10.569, 0.0, 0.0], [0.0, 10.142, 0.0], [0.0, 0.0, 10.244]], "fractional_positions": {"Nb": "0.0164 0.0095 0.0040; 0.5185 0.5110 0.4983; 0.4814 0.7413 0.7543; 0.7348 0.5130 0.2421", "Zr": "0.0150 0.0064 0.4985; 0.9877 0.2448 0.2507; 0.9801 0.2437 0.7503; 0.0135 0.5086 0.9986; 0.0171 0.5058 0.4998; 0.9868 0.7399 0.2492; 0.9870 0.7372 0.7465; 0.2392 0.0141 0.2485; 0.2332 0.0045 0.7524; 0.2715 0.2433 0.9954; 0.2596 0.2366 0.5042; 0.2345 0.5005 0.7539; 0.2621 0.7444 0.0068; 0.2633 0.7434 0.5014; 0.5141 0.0120 0.9999; 0.5140 0.0090 0.4964; 0.4824 0.2398 0.7390; 0.4970 0.4983 0.0018; 0.4890 0.7488 0.2553; 0.7372 0.0060 0.2516; 0.7356 0.0069 0.7512; 0.7615 0.2435 0.9942; 0.7650 0.2390 0.4974; 0.7313 0.5071 0.7518; 0.7629 0.7475 0.0024; 0.7668 0.7395 0.4998", "Sr": "0.2450 0.5042 0.2514; 0.4963 0.2503 0.2526", "O": "0.1394 0.1498 0.1245; 0.1132 0.1416 0.3749; 0.1324 0.1394 0.6297; 0.1015 0.1324 0.8784; 0.0565 0.4020 0.1640; 0.1690 0.3958 0.4424; 0.0596 0.4094 0.6819; 0.1702 0.4022 0.9194; 0.1193 0.6584 0.1173; 0.1096 0.6512 0.3844; 0.1397 0.6374 0.6281; 0.1100 0.6438 0.8738; 0.0646 0.9188 0.1710; 0.1801 0.9081 0.4289; 0.0694 0.9026 0.6764; 0.1826 0.9157 0.9365; 0.3762 0.0959 0.1153; 0.3619 0.1075 0.3812; 0.3834 0.0977 0.6257; 0.3641 0.1112 0.8688; 0.3562 0.3675 0.1122; 0.4246 0.3636 0.4504; 0.3088 0.3336 0.6759; 0.4245 0.3566 0.8875; 0.4007 0.6331 0.1180; 0.3833 0.6144 0.3960; 0.3978 0.6063 0.6364; 0.3542 0.6139 0.8770; 0.3127 0.8412 0.1862; 0.4272 0.8487 0.4291; 0.3163 0.8338 0.6853; 0.4318 0.8461 0.9153; 0.6507 0.1314 0.1169; 0.6299 0.1312 0.3861; 0.6338 0.1343 0.6279; 0.6106 0.1467 0.8739; 0.5831 0.4415 0.1741; 0.6754 0.4094 0.4189; 0.5691 0.4081 0.6612; 0.6727 0.4103 0.9246; 0.6487 0.6605 0.1355; 0.6184 0.6353 0.3763; 0.6339 0.6422 0.6252; 0.5997 0.6461 0.8727; 0.5661 0.9119 0.1758; 0.6753 0.8940 0.4204; 0.5621 0.8919 0.6808; 0.6822 0.9080 0.9247; 0.8967 0.1141 0.1175; 0.8685 0.1039 0.3722; 0.8837 0.1074 0.6239; 0.8604 0.1062 0.8755; 0.8080 0.3484 0.1828; 0.9245 0.3416 0.4271; 0.8106 0.3402 0.6782; 0.9208 0.3475 0.9216; 0.8781 0.6007 0.1282; 0.8612 0.6056 0.3711; 0.8849 0.6057 0.6253; 0.8581 0.6183 0.8757; 0.8252 0.8463 0.1734; 0.9287 0.8427 0.4267; 0.8174 0.8424 0.6776; 0.9390 0.8578 0.9309"}}, "notes_on_the_results": {"doubts": ["The cell that is listed as tetragonal is so only on average. It has distorted with the cell's own period, and only 38% of the Hf and Zr that could have eight bonds keep them. An undistorted tetragonal phase would lie higher."]}, "run_times": ["one phase's search with PET-MAD, and its r²SCAN+rVV10 relaxations in our DFT code, 20 runs (96 atoms): 146 to 1,239 s each on 8 vCPUs (AMD EPYC, AMD EPYC 9755, Intel Xeon, Intel Xeon 6975P-C, Intel Xeon Platinum 8488C).", "tighter r²SCAN+rVV10 relaxations of the phases in our DFT code, 12 runs (96 atoms): 55 to 99 s each on 8 vCPUs (AMD EPYC 9755).", "r²SCAN+rVV10 single points in our DFT code, with a search for lower electronic states and Bader charges (96 atoms): 1,684 s on 8 vCPUs (AMD EPYC 9755).", "the phases, bands and saddle relaxed again in r²SCAN, in our DFT code, with steps from PET-MAD (96 atoms): 2,388 s on 8 vCPUs (AMD EPYC 9755).", "tighter r²SCAN relaxations of the phases in our DFT code (96 atoms): 268 s on 8 vCPUs (AMD EPYC 9755).", "r²SCAN single points in our DFT code, with a search for lower electronic states (96 atoms): 615 s on 8 vCPUs (AMD EPYC 9755).", "the phases, bands and saddle relaxed again in PBEsol, in our DFT code, with steps from PET-MAD (96 atoms): 1,432 s on 8 vCPUs (AMD EPYC 9755).", "tighter PBEsol relaxations of the phases in our DFT code (96 atoms): 153 s on 8 vCPUs (AMD EPYC 9755).", "PBEsol single points in our DFT code, with a search for lower electronic states (96 atoms): 177 s on 8 vCPUs (AMD EPYC 9755).", "the phases, bands and saddle relaxed again in LDA, in our DFT code, with steps from PET-MAD (96 atoms): 1,858 s on 8 vCPUs (AMD EPYC 9755).", "tighter LDA relaxations of the phases in our DFT code (96 atoms): 159 s on 8 vCPUs (AMD EPYC 9755).", "LDA single points in our DFT code, with a search for lower electronic states (96 atoms): 203 s on 8 vCPUs (AMD EPYC 9755).", "HSE06 single points in our DFT code, with a search for lower electronic states (96 atoms): 57 s on one H100.", "r²SCAN+rVV10 single points in our DFT code, with a search for lower electronic states, 2 runs (96 atoms): 170 to 208 s each on 8 vCPUs (AMD EPYC 9755)."]}